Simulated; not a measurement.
{"formula": "Sc7C2Cl10", "space_group": "C2/m", "property": "Bader charges", "method": {"name": "r²SCAN, with Bader's analysis of the density", "program": "our DFT code", "known_error": "In our tests on over 100 crystals, our DFT code's and VASP's mean charges of an element differed by 0.01 e in the median, and by about 0.3 e at most, in perchlorates, where our DFT code's match a calculation with all the electrons."}, "notes": ["Sites are numbered by element in the order of the structure's list, and are given only where an element's atoms differ by 0.05 e or more.", "A Bader charge is not an oxidation state: in a salt it's usually smaller, and in an alloy it also counts how the atoms share the space.", "Our own script averages the atoms' charges, and gives any maximum of the density on a bond between two like atoms of a non-metal or metalloid to those atoms.", "Electrons between the atoms, as in an electride, count as an atom's unless the density has a maximum there.", "The remaining notes are on the crystal's structure and ground state.", "Without a U, r²SCAN can turn an insulating oxide or halide with moments into a metal.", "r²SCAN can give a metal moments that are too large, or that the real one lacks, and can choose the wrong order."], "caution": "The crystal's structure or ground state is in some doubt; see the notes after the results.", "values": {"mean_charges_e": {"Sc": 1.74, "C": -2.3, "Cl": -0.76}, "charges_of_unlike_sites_e": {"Sc1": 1.83, "Sc2": 1.69, "Sc3": 1.74, "Sc4": 1.75}, "mean_basin_volumes_Å3": {"Sc": 10.3, "C": 18.4, "Cl": 27.8}}, "structure": {"cell": {"a": 18.794, "b": 3.508, "c": 11.923, "beta": 100.05}, "sites": [["Sc", "2a", 0, 0, 0], ["Sc", "4i", 0.1817, 0, 0.5073], ["Sc", "4i", 0.3006, 0, 0.7212], ["Sc", "4i", 0.3433, 0, 0.2693], ["C", "4i", 0.2604, 0, 0.3753], ["Cl", "4i", 0.0743, 0, 0.6274], ["Cl", "4i", 0.1215, 0, 0.1352], ["Cl", "4i", 0.215, 0, 0.8718], ["Cl", "4i", 0.4035, 0, 0.6138], ["Cl", "4i", 0.4516, 0, 0.1204]], "relaxed_in": "r²SCAN", "starting_structure": "a calculated one from the Materials Project"}, "ground_state": {"method": "r²SCAN", "program": "our DFT code", "energy_above_hull_meV_per_atom": 4, "magnetic_order": "antiferromagnetic"}, "notes_on_the_results": {"notes": ["The remaining notes are on the crystal's structure and ground state.", "In its magnetic order, a distortion shifts atoms by up to 0.08 Å, which is averaged out in the structure that is given."]}, "run_times": {"this_property": ["Our DFT code, r²SCAN single point with Bader charges (76 atoms, 100 k-points, spin-polarised): 10 min on 32 vCPUs (AMD EPYC)."]}}